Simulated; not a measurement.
{"formula": "TiS2", "space_group": "R-3m", "property": "self-trapping of a carrier as a small polaron", "of": {"carrier": "hole"}, "method": {"name": "r²SCAN+rVV10 supercell at one k-point, searched from several distortions in PBEsol, with the carrier's self-interaction avoided by taking its energy from an orbital of the distorted, neutral cell and its forces from a run with a twentieth of it", "program": "VASP 6.6.1, with our DFT code for the permittivities", "known_error": "In 34 cases in oxides and halides, of which only three were free holes, it agreed with measurement on whether a carrier traps itself."}, "notes": ["A starting distortion around a single atom was calculated for S and Ti."], "caution": "The crystal's structure or ground state is in some doubt; see the notes after the results.", "values": {"trapping_energy_eV": 0.0}, "structure": {"cell": {"a": 3.41, "c": 18.91}, "sites": [["Ti", "3a", 0, 0, 0], ["S", "6c", 0, 0, 0.4076]], "relaxed_in": "r²SCAN+rVV10", "starting_structure": "a calculated one from the Materials Project"}, "ground_state": {"method": "r²SCAN+rVV10", "program": "our DFT code", "energy_above_hull_meV_per_atom": 27, "magnetic_order": "none"}, "notes_on_the_results": {"notes": ["The supercell has 48 atoms, and its images lie 10.1 Å apart. In that cell, at one mean-value k-point, away from Γ, VASP relaxed four starting distortions with PBEsol, in which none bound the hole, and then the likeliest of them with r²SCAN+rVV10. In r²SCAN+rVV10, at that k-point, the undistorted cell's highest filled orbital is 92% on S and 8% on Ti, counting only what lies within spheres about the atoms.", "No self-trapped hole was found. From the likeliest starting structure it spread too far to count as localised in both functionals, even when the forces that it exerts on the atoms were artificially increased. So the trapping energy is given as 0. A large polaron, wider than the cell, isn't ruled out.", "The remaining notes are on the crystal's structure and ground state.", "The crystal's relaxation moved far from the starting structure.", "The crystal lies 27 meV per atom above another structure of this formula, one from the Materials Project in space group P-3m1.", "In r²SCAN+rVV10, a gap as narrow as this crystal's is often half the real one, or less."]}, "run_times": {"this_property": ["Our DFT code, r²SCAN single point, 2 runs (3 atoms): 5 s (196 k-points) and 6 s (722 k-points) on 4 vCPUs (AMD EPYC).", "Our DFT code, r²SCAN single point with band energies, 2 runs (3 atoms, 432 k-points): 5 s (bands at 8 k-points) and 7 s (bands at 214 k-points) on 4 vCPUs (AMD EPYC).", "Our DFT code, r²SCAN DFPT Γ-point phonons, permittivity and Born charges with their ground state (3 atoms, 722 k-points, 3,136-point k-mesh for the density and further k-points of its own for the field's response): 26 s on 16 vCPUs (AMD EPYC)."]}}